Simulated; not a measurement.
{"formula": "Na2MgCrH6", "space_group": "P4/mmm", "property": "relaxed structure and formation energy", "method": {"name": "r²SCAN", "program": "dft", "known_error": "On magnetic metals in our tests, it missed measured formation enthalpies by 0.08 eV per atom and volumes by 2% on average. Its competing phases and elements may have used any of our builds. Put on one zero, their energies agreed within 0.13 meV per atom in nine of ten, but about one magnetic run in fifty ended in another state."}, "notes": ["A learned potential took the relaxation's first steps, and DFT finished it. No distortion of lower symmetry was looked for, except any that an order of spins or orbitals brings, so the crystal may be unstable against one.", "The hull is built from a list of measured and predicted phases of these elements, in the same method. Most of those were relaxed by a learned potential and then loosely by DFT, which in a few left the potential's cell as it was.", "In our tests the cohesive energies of 22 transition metals missed by 0.4 eV per atom on average, and a compound carries its elements' errors in proportion.", "The states at the Fermi level are averaged over about 0.1 eV.", "The formation energy leaves out zero-point energy, which matters with so much hydrogen.", "A label such as H1 counts that element's sites, in the structure's order.", "Our list of phases has no other structure of this formula, so none was compared.", "r²SCAN can give a metal moments that are too large, or that the real one lacks, and can choose the wrong order.", "r²SCAN puts the magnetic metals Cr, Fe and Co too low in energy beside many of their compounds, so this crystal's energy above the hull may be too high."], "caution": "Some of these results are doubtful; see the notes after them.", "structure": {"cell": {"a": 3.782, "c": 7.397}, "sites": [["Na", "2g", 0, 0, 0.2622], ["Mg", "1c", 0.5, 0.5, 0], ["Cr", "1d", 0.5, 0.5, 0.5], ["H", "2e", 0, 0.5, 0.5], ["H", "2f", 0, 0.5, 0], ["H", "2h", 0.5, 0.5, 0.2613]], "relaxed_in": "r²SCAN", "before_relaxation": {"source": "a calculated one, made by putting other elements into a structure from the Materials Project or the Crystallography Open Database and relaxing it with the learned potential PET-OMat", "space_group": "P4/mmm", "cell": {"a": 3.762, "c": 7.499}, "sites": [["Na", "2g", 0, 0, 0.2642], ["Mg", "1c", 0.5, 0.5, 0], ["Cr", "1d", 0.5, 0.5, 0.5], ["H", "2e", 0, 0.5, 0.5], ["H", "2f", 0, 0.5, 0], ["H", "2h", 0.5, 0.5, 0.2653]]}}, "values": {"formation_energy_eV_per_atom": -0.217, "energy_above_hull_meV_per_atom": 38, "cohesive_energy_eV_per_atom": 2.35, "band_gap_eV": 0.0, "states_at_fermi_level_per_eV_per_atom": 0.07, "unenhanced_sommerfeld_coefficient_mJ_per_K2_per_mol_of_atoms": 0.16, "density_g_per_cm3": 2.01, "volume_Å3_per_atom": 10.58, "magnetic_order": "antiferromagnetic", "kind_of_order_is_decided_in_this_method": false, "net_moment_μB_per_formula_unit": 0.0, "dimensions_of_bonding": 3, "is_polar": false, "nearest_neighbours_Å": {"Cr–H": 1.77, "Mg–H": 1.89, "Na–H": 2.58}, "neighbours": {"Na": "12 H (4 at 2.58, 4 at 2.67 and 4 at 2.71 Å) [NaH₁₂ cuboctahedron]", "Mg": "6 H (4 at 1.89 and 2 at 1.93 Å) [MgH₆ octahedron]", "Cr": "6 H (2 at 1.77 and 4 at 1.89 Å) [CrH₆ octahedron]", "H1": "2 Cr at 1.89 Å (180° apart) and 4 Na at 2.58 Å", "H2": "2 Mg at 1.89 Å (180° apart) and 4 Na at 2.71 Å", "H3": "1 Cr at 1.77 Å, 1 Mg at 1.93 Å and 4 Na at 2.67 Å"}, "shortest_distances_of_other_pairs_Å": {"Na–Cr": 3.2, "Na–Mg": 3.3, "Na–Na": 3.52, "Mg–Cr": 3.7, "Mg–Mg": 3.78, "Cr–Cr": 3.78}, "lowest_mixture_of_other_formulas": [{"formula": "Na3CrH6", "space_group": "Pnma", "share_of_atoms": 0.667, "formation_energy_eV_per_atom": -0.263, "structure_is_by_analogy": true}, {"formula": "MgH2", "space_group": "P4_2/mnm", "share_of_atoms": 0.3, "formation_energy_eV_per_atom": -0.265, "structure_is_from": "the Materials Project"}, {"formula": "Cr", "share_of_atoms": 0.033}], "energy_above_that_mixture_meV_per_atom": 38}, "notes_on_the_results": {"notes": ["Through its 12 H, Na shares faces with 6 Na, 4 Mg and 4 Cr, and corners with 12 Na. Through its 6 H, Mg shares faces with 8 Na, and corners with 4 Mg (Mg–H–Mg 180°) and 2 Cr. Through its 6 H, Cr shares faces with 8 Na, and corners with 2 Mg and 4 Cr (Cr–H–Cr 180°).", "The formation energy is relative to bcc Na, hcp Mg, antiferromagnetic bcc Cr and H₂ molecules.", "The magnetic order is undecided, since the lowest states are too close to rank with confidence.", "Its electrons could fill whole bands, but these overlap the next by at least 1.90 eV."]}, "run_times": {"relaxation_and_ground_state": ["r²SCAN single point, 11 runs: from 6 s (10 atoms, 294 k-points, spin-polarised, light settings) to 31 s (10 atoms, 800 k-points, spin-polarised) on 4 vCPUs, summing to 2.2 min.", "r²SCAN single point, 5 runs (spin-polarised): from 6 s (20 atoms, 150 k-points, light settings) to 11 s (40 atoms, 108 k-points, light settings) on 16 vCPUs (Intel Xeon), summing to 42 s.", "r²SCAN relaxation (10 atoms, 384 k-points, spin-polarised, 5 steps): 12 s on 16 vCPUs (Intel Xeon).", "r²SCAN single point with band energies (20 atoms, 400 k-points, bands at 123 k-points, spin-polarised): 42 s on 16 vCPUs (Intel Xeon).", "Together these used 34 vCPU-minutes."]}}